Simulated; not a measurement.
{"formula": "Mg16RhAl12", "space_group": "R3m", "property": "Bader charges", "method": {"name": "r²SCAN, with Bader's analysis of the density", "program": "our DFT code", "known_error": "In our tests on over 100 crystals, our DFT code's and VASP's mean charges of an element differed by 0.01 e in the median, and by about 0.3 e at most, in perchlorates, where our DFT code's match a calculation with all the electrons."}, "notes": ["Sites are numbered by element in the order of the structure's list, and are given only where an element's atoms differ by 0.05 e or more.", "A Bader charge is not an oxidation state: in a salt it's usually smaller, and in an alloy it also counts how the atoms share the space.", "Our own script averages the atoms' charges, and gives any maximum of the density on a bond between two like atoms of a non-metal or metalloid to those atoms.", "Electrons between the atoms, as in an electride, count as an atom's unless the density has a maximum there."], "structure": {"cell": {"a": 14.462, "c": 9.222}, "sites": [["Mg", "3a", 0, 0, 0], ["Mg", "9b", 0.0867, 0.9133, 0.4915], ["Mg", "9b", 0.1187, 0.8813, 0.8942], ["Mg", "9b", 0.1975, 0.8025, 0.1295], ["Mg", "18c", 0.042, 0.3575, 0.3744], ["Rh", "3a", 0, 0, 0.2773], ["Al", "9b", 0.2037, 0.7963, 0.6178], ["Al", "9b", 0.2698, 0.7302, 0.3922], ["Al", "18c", 0.1527, 0.4858, 0.8602]], "relaxed_in": "r²SCAN", "starting_structure": "a calculated one from the Materials Project"}, "values": {"mean_charges_e": {"Mg": 1.4, "Rh": -2.61, "Al": -1.65}, "charges_of_unlike_sites_e": {"Mg1": 1.54, "Mg2": 1.45, "Mg3": 1.44, "Mg4": 1.29, "Mg5": 1.38, "Al1": -1.64, "Al2": -2.03, "Al3": -1.46}, "mean_basin_volumes_Å3": {"Mg": 7.9, "Rh": 32.4, "Al": 33.1}}, "ground_state": {"method": "r²SCAN", "program": "our DFT code", "energy_above_hull_meV_per_atom": 44, "magnetic_order": "none"}, "run_times": {"this_property": ["Our DFT code, r²SCAN single point with Bader charges (29 atoms, 6×6×6 k-mesh): 73 s on 16 vCPUs (Intel Xeon)."]}}